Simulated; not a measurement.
{"material": "amorphous SiO₂/largely crystalline HfO₂ with an oxide layer of 50% Ca and 50% Zr", "family": "dipole layers between amorphous silica and largely crystalline hafnia", "design": {"dopant": "Zr", "codopant": "Ca", "share": 50}, "added_cations_1e14_per_cm2": {"Ca": 3.63, "Zr": 3.63}, "method": "Learned potentials made this structure. NEP89 quenched the two films, and PET-MAD relaxed them, and then, with every mass set to 25 u, melted the middle of the stack at 5000 K, held it at 3200 K for 4.5 ps, cooled it to 1400 K in 9 ps and then to 100 K, and relaxed it. r²SCAN at 500 eV (PAW, Γ point, dipole correction) then relaxed it for up to 12 steps, towards 0.12 eV/Å. Atoms tagged 0 stayed where the potentials put them, and those tagged 2 moved as one body. The undoped stacks' and crystalline oxides' values were calculated beforehand in the DFT code, with the same PAW files. A threshold shift is the vacuum step of a blank, which is the same stack with a layer of HfO₂, less this stack's.", "check_against_measurements": "This method missed its check: for six elements, differences between mean shifts were 0.32 V off, where 0.25 was allowed and predicting no change gives 0.44. That supports a large change's direction, and not its size. The other quantities are unchecked. No measured shift was compared for Ca. No measured shift was compared for Zr.", "limits": "There is no silicon channel, gate metal or fixed charge, and the layer was put at the interface by hand. The potentials have no explicit long-range electrostatics. PET-MAD's energies favour large dipoles more than r²SCAN's do, so it probably exaggerates differences between layers. The slab's free faces can set its gap. The melt's height is fixed by an assumed volume for each oxide, which the added thickness mostly repeats.", "note": "This is one small glass. Its step scatters from glass to glass by 0.6 to 1.2 V, depending on the layer, so only the mean of many is a prediction. A state's shares are as the DFT code divides it among the atoms, and another division would give other shares.", "zero_of_the_shifts": "The blank only adds HfO₂ to HfO₂, which should shift nothing, yet its vacuum step lies 0.26 ± 0.05 V from that of the stack with no layer, for an unknown cause. So the zero of these shifts is unsure by about that much, and those from the blank were mostly more negative than the measured ones.", "threshold_shift_of_all_cells_V": {"mean": -0.482, "standard_error": 0.075, "cells": 127, "mean_from_the_stack_with_no_layer": -0.213}, "r2SCAN": {"vacuum_step_hafnia_less_silica_eV": 0.052, "slab_gap_eV": 3.81, "highest_filled_state_shares": {"O": 0.95, "Si": 0.0, "Hf": 0.05, "Zr": 0.0, "Ca": 0.0}, "lowest_empty_state_shares": {"O": 0.65, "Si": 0.22, "Hf": 0.06, "Zr": 0.03, "Ca": 0.04}, "threshold_shift_V": -1.546, "largest_force_left_eV_per_angstrom": 0.165, "dopants": {"Ca": {"effective_coordination_number": 5.14, "oxygen_bond_angstrom": 2.324, "share_of_its_oxygens_on_Si": 0.5, "share_of_its_oxygens_on_Hf": 0.5}, "Zr": {"effective_coordination_number": 4.89, "oxygen_bond_angstrom": 2.051, "share_of_its_oxygens_on_Si": 0.25, "share_of_its_oxygens_on_Hf": 0.7}}, "Si_O_Si_bridges": 42, "oxygens_on_one_Si": 12, "O_O_bonds": 0}, "HSE06_on_that_structure": {"vacuum_step_hafnia_less_silica_eV": 0.011, "slab_gap_eV": 4.811}, "structure_from_the_learned_potentials": {"cell_angstrom": [10.5, 10.5, 29.0], "elements": "O Si Si O O Si Si O O Si O O Si O O O O O Si O O O O O O O O O Si O O Si O O O Si Si O O O Si O O O Si O O Si O O Si Si Si O Si O O O O Si O O Si Si Si O Si Si O O O O Hf Hf O Hf Hf O O O Hf Hf O O O O O O O O O O Hf O O O Hf Hf Hf O O O O O O Hf O Hf O O O O O O O O O Hf Hf Hf O O O Hf O O O Hf O O Hf Hf Hf O O Hf O O Hf O O Hf O Hf O O Zr Zr Zr O O O Ca Ca O O O O Ca O Ca Zr O O", "tags": "10001011111010010011000010101010111011110000100001011100011010100010011012111211221212221212222112122111222112121122222121111112121121222211112211111111111111111111", "positions_angstrom": [[10.154, 0.149, 9.912], [2.773, 7.508, 6.131], [5.548, 6.995, 6.935], [3.584, 1.217, 7.876], [3.879, 0.082, 10.322], [3.217, 6.475, 8.641], [2.194, 3.145, 11.511], [1.338, 2.306, 12.626], [4.028, 2.666, 15.609], [4.414, 10.324, 11.853], [7.674, 2.603, 9.288], [2.497, 7.604, 7.73], [1.955, 9.264, 13.482], [8.548, 8.969, 5.973], [0.393, 4.509, 6.71], [10.342, 6.445, 11.292], [6.854, 7.806, 7.447], [10.115, 5.268, 9.073], [3.736, 1.461, 9.492], [5.722, 9.367, 11.753], [9.142, 8.653, 8.543], [6.147, 5.694, 6.174], [2.276, 0.732, 5.744], [8.913, 0.657, 7.51], [2.488, 2.282, 10.161], [10.33, 0.14, 5.366], [0.079, 6.95, 16.07], [8.212, 4.478, 7.417], [0.009, 8.068, 11.441], [4.796, 1.503, 5.594], [7.071, 0.779, 14.044], [2.027, 4.667, 6.663], [2.292, 6.366, 10.073], [9.108, 8.921, 11.546], [5.087, 2.246, 9.878], [0.05, 9.358, 8.964], [6.184, 3.336, 9.456], [3.183, 9.422, 12.488], [4.574, 1.07, 12.867], [3.88, 0.079, 15.8], [6.69, 4.342, 6.874], [7.545, 0.778, 5.25], [4.416, 7.71, 5.979], [2.776, 3.269, 6.254], [8.826, 10.416, 10.839], [5.593, 3.934, 8.016], [2.401, 5.958, 5.696], [9.656, 5.201, 7.525], [9.346, 6.672, 6.914], [8.66, 1.067, 11.917], [8.824, 0.057, 5.978], [0.718, 1.662, 13.994], [0.798, 5.592, 10.191], [0.784, 8.432, 10.056], [1.202, 10.078, 6.071], [2.55, 5.073, 8.152], [4.798, 6.534, 8.295], [1.017, 4.26, 11.08], [9.992, 4.818, 14.58], [6.364, 1.635, 6.007], [6.289, 4.428, 10.606], [6.475, 1.238, 7.589], [8.097, 1.721, 13.302], [3.366, 1.736, 6.36], [7.773, 1.135, 8.572], [0.888, 9.844, 7.662], [0.481, 5.382, 15.725], [8.456, 7.984, 7.239], [6.737, 3.186, 5.762], [2.072, 5.399, 15.291], [7.611, 0.035, 9.764], [1.851, 8.677, 5.478], [5.187, 1.229, 14.847], [4.524, 2.128, 23.324], [2.441, 8.453, 14.814], [7.999, 3.513, 19.509], [1.0, 7.967, 19.752], [2.773, 0.979, 23.748], [0.945, 8.178, 12.75], [8.162, 10.218, 18.113], [2.771, 10.045, 22.221], [6.276, 10.044, 22.219], [4.113, 1.537, 18.428], [4.524, 3.381, 21.743], [7.185, 6.09, 12.843], [6.276, 8.671, 23.689], [9.774, 8.67, 23.701], [8.035, 8.633, 21.738], [1.273, 6.2, 18.962], [2.771, 6.232, 23.75], [6.292, 9.718, 20.078], [4.524, 0.656, 21.934], [9.771, 4.79, 22.225], [8.023, 5.908, 21.93], [6.275, 0.979, 23.748], [2.634, 9.412, 20.065], [8.225, 8.793, 19.622], [4.523, 7.378, 23.321], [6.027, 7.76, 12.852], [1.015, 8.632, 21.738], [8.026, 3.383, 21.741], [4.699, 6.95, 19.415], [2.731, 8.304, 17.541], [6.249, 4.667, 20.061], [1.023, 0.659, 21.932], [2.77, 4.792, 22.228], [4.522, 5.906, 21.935], [2.538, 1.724, 16.947], [4.724, 4.879, 14.292], [6.275, 3.42, 23.696], [10.446, 8.754, 18.165], [8.026, 0.659, 21.929], [9.828, 10.175, 20.147], [2.886, 4.236, 20.073], [1.022, 3.381, 21.745], [2.769, 8.671, 23.689], [6.273, 6.23, 23.748], [8.026, 2.126, 23.323], [6.273, 4.792, 22.225], [6.023, 5.962, 18.32], [4.524, 8.631, 21.738], [7.462, 7.369, 18.467], [4.861, 6.538, 16.646], [4.578, 3.2, 19.511], [5.275, 9.383, 17.725], [5.49, 8.412, 14.574], [9.784, 4.421, 19.938], [8.025, 7.378, 23.321], [0.074, 4.544, 17.084], [9.769, 3.418, 23.699], [10.137, 0.593, 18.399], [4.324, 8.525, 16.181], [1.02, 7.379, 23.322], [6.428, 2.119, 19.564], [9.77, 6.227, 23.75], [9.774, 10.04, 22.223], [9.773, 0.975, 23.75], [1.021, 5.907, 21.934], [4.468, 8.816, 19.574], [5.006, 4.227, 17.838], [1.105, 2.004, 18.628], [1.188, 4.113, 18.996], [2.773, 3.421, 23.7], [1.022, 2.125, 23.327], [7.451, 3.226, 13.107], [1.354, 2.244, 15.317], [5.669, 4.675, 12.541], [1.129, 8.652, 16.537], [3.879, 4.653, 16.135], [4.687, 6.531, 12.203], [0.984, 0.165, 16.842], [9.644, 7.427, 20.154], [9.447, 6.255, 18.166], [9.056, 4.815, 12.633], [9.561, 1.924, 14.119], [1.015, 0.028, 13.85], [6.473, 1.624, 16.427], [3.448, 3.979, 12.067], [2.773, 5.899, 13.154], [7.746, 4.694, 17.871], [8.756, 3.305, 16.212], [6.349, 0.693, 18.116], [8.9, 2.2, 18.232], [2.52, 3.709, 17.434]]}, "structure_after_r2SCAN": {"cell_angstrom": [10.5, 10.5, 29.0], "elements": "O Si Si O O Si Si O O Si O O Si O O O O O Si O O O O O O O O O Si O O Si O O O Si Si O O O Si O O O Si O O Si O O Si Si Si O Si O O O O Si O O Si Si Si O Si Si O O O O Hf Hf O Hf Hf O O O Hf Hf O O O O O O O O O O Hf O O O Hf Hf Hf O O O O O O Hf O Hf O O O O O O O O O Hf Hf Hf O O O Hf O O O Hf O O Hf Hf Hf O O Hf O O Hf O O Hf O Hf O O Zr Zr Zr O O O Ca Ca O O O O Ca O Ca Zr O O", "tags": "10001011111010010011000010101010111011110000100001011100011010100010011012111211221212221212222112122111222112121122222121111112121121222211112211111111111111111111", "positions_angstrom": [[10.201, 0.158, 9.866], [2.773, 7.508, 6.131], [5.548, 6.995, 6.935], [3.584, 1.217, 7.876], [3.999, 0.008, 10.228], [3.217, 6.475, 8.641], [2.215, 3.15, 11.491], [1.416, 2.302, 12.637], [4.495, 2.18, 15.529], [4.496, 10.01, 11.71], [7.69, 2.612, 9.253], [2.497, 7.604, 7.73], [2.156, 9.041, 13.316], [8.548, 8.969, 5.973], [0.393, 4.509, 6.71], [10.385, 6.433, 11.258], [6.854, 7.806, 7.447], [10.115, 5.268, 9.073], [3.781, 1.43, 9.499], [5.856, 9.13, 11.55], [9.142, 8.653, 8.543], [6.147, 5.694, 6.174], [2.276, 0.732, 5.744], [8.913, 0.657, 7.51], [2.527, 2.213, 10.182], [10.33, 0.14, 5.366], [0.643, 6.585, 16.098], [8.212, 4.478, 7.417], [0.003, 8.05, 11.424], [4.796, 1.503, 5.594], [7.318, 0.754, 13.757], [2.027, 4.667, 6.663], [2.309, 6.363, 10.061], [9.084, 8.926, 11.517], [5.117, 2.244, 9.878], [0.05, 9.358, 8.964], [6.204, 3.342, 9.471], [3.244, 9.023, 12.142], [4.64, 0.576, 12.901], [4.153, -0.39, 15.914], [6.69, 4.342, 6.874], [7.545, 0.778, 5.25], [4.416, 7.71, 5.979], [2.776, 3.269, 6.254], [8.902, 10.454, 10.818], [5.593, 3.934, 8.016], [2.401, 5.958, 5.696], [9.656, 5.201, 7.525], [9.346, 6.672, 6.914], [8.981, 1.166, 11.826], [8.824, 0.057, 5.978], [1.064, 1.502, 14.01], [0.824, 5.566, 10.17], [0.781, 8.427, 10.046], [1.202, 10.078, 6.071], [2.55, 5.073, 8.152], [4.798, 6.534, 8.295], [0.967, 4.183, 10.996], [10.682, 4.468, 14.63], [6.364, 1.635, 6.007], [6.4, 4.404, 10.644], [6.475, 1.238, 7.589], [8.469, 1.704, 13.268], [3.366, 1.736, 6.36], [7.773, 1.135, 8.572], [0.888, 9.844, 7.662], [1.142, 5.05, 15.783], [8.456, 7.984, 7.239], [6.737, 3.186, 5.762], [2.729, 5.107, 15.386], [7.645, 0.076, 9.799], [1.851, 8.677, 5.478], [5.521, 0.642, 14.787], [5.145, 1.683, 23.292], [2.718, 8.103, 14.52], [8.594, 3.095, 19.476], [1.608, 7.547, 19.721], [3.394, 0.535, 23.716], [0.86, 8.203, 12.753], [8.759, 9.757, 18.07], [3.392, 9.601, 22.189], [6.897, 9.599, 22.187], [4.658, 1.128, 18.408], [5.144, 2.936, 21.71], [7.843, 6.172, 12.891], [6.897, 8.226, 23.657], [10.395, 8.225, 23.668], [8.656, 8.188, 21.705], [1.896, 5.778, 18.976], [3.392, 5.787, 23.717], [6.911, 9.294, 20.043], [5.145, 0.212, 21.901], [10.392, 4.345, 22.193], [8.644, 5.464, 21.897], [6.896, 0.534, 23.715], [3.266, 8.938, 19.988], [8.829, 8.357, 19.602], [5.144, 6.934, 23.289], [6.636, 7.869, 12.845], [1.636, 8.188, 21.705], [8.647, 2.938, 21.708], [5.299, 6.487, 19.308], [3.314, 7.798, 17.343], [6.866, 4.264, 19.994], [1.644, 0.215, 21.9], [3.391, 4.347, 22.195], [5.143, 5.461, 21.902], [3.041, 1.286, 16.93], [5.267, 4.44, 14.2], [6.896, 2.976, 23.663], [11.12, 8.372, 18.138], [8.647, 0.215, 21.897], [10.42, 9.738, 20.116], [3.52, 3.825, 20.053], [1.643, 2.936, 21.713], [3.39, 8.227, 23.657], [6.894, 5.786, 23.716], [8.647, 1.682, 23.291], [6.894, 4.348, 22.192], [6.664, 5.53, 18.229], [5.146, 8.186, 21.705], [8.07, 6.953, 18.421], [5.568, 6.154, 16.49], [5.172, 2.783, 19.441], [5.855, 8.943, 17.732], [6.013, 8.663, 14.524], [10.388, 3.984, 19.906], [8.646, 6.934, 23.288], [0.752, 4.189, 17.124], [10.39, 2.974, 23.667], [10.699, 0.146, 18.36], [4.952, 8.133, 16.222], [1.641, 6.935, 23.29], [7.003, 1.72, 19.504], [10.391, 5.782, 23.718], [10.395, 9.596, 22.191], [10.394, 0.531, 23.718], [1.642, 5.462, 21.902], [5.105, 8.335, 19.597], [5.66, 3.792, 17.731], [1.651, 1.587, 18.585], [1.813, 3.703, 19.012], [3.394, 2.976, 23.668], [1.644, 1.681, 23.295], [8.015, 3.278, 13.133], [1.684, 1.999, 15.382], [6.414, 4.726, 12.651], [1.711, 8.299, 16.417], [4.479, 4.164, 16.093], [5.316, 6.526, 12.517], [1.449, -0.207, 16.745], [10.246, 7.004, 20.111], [10.06, 5.839, 18.175], [9.724, 4.736, 12.756], [9.879, 1.636, 14.178], [1.495, -0.059, 13.739], [6.856, 0.906, 16.324], [3.386, 4.063, 12.001], [3.364, 5.808, 13.301], [8.387, 4.272, 17.822], [9.593, 2.925, 16.238], [6.954, 0.245, 18.109], [9.436, 1.747, 18.196], [3.161, 3.292, 17.449]]}, "run_times": ["melt and quench of 2 cells with the learned potential PET-MAD, 64 runs (164 atoms): 1,963 to 5,732 s each on 4 vCPUs (AMD EPYC, Intel Xeon).", "r²SCAN relaxation, 127 runs (164 atoms): 104 to 916 s each on 16 vCPUs (AMD EPYC, Intel Xeon).", "HSE06 single point, 4 runs (164 atoms): 477 to 692 s each on 16 vCPUs (AMD EPYC, Intel Xeon)."]}